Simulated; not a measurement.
{"formula": "Cu2Au2Bi", "space_group": "P4/mbm", "property": "optical response and colour of a metal", "method": {"name": "r²SCAN", "program": "dft", "known_error": "In our tests on 21 metals, its reflectance near 633 nm missed the measured one by 4 percentage points in the median, but by 19 to 28 in copper, TiN and AuAl₂, and in an earlier test by 38 in VN."}, "notes": ["The spectrum is that of independent particles, without local fields or spin–orbit coupling. The free electrons' damping isn't calculated, but taken as 0.1 eV. The transitions between bands are smeared by 0.1 eV, and their lifetimes, which would smooth peaks and dips, are left out.", "A reflectance is a flat surface's at normal incidence, and the colour is that of its mirror reflection in daylight. They and ε are means over polarisations. The film is free-standing and has that mean ε, and the sunlight is AM1.5G. The sphere is far smaller than the wavelength, and a value for a range is a mean over photon energy.", "r²SCAN puts the filled d bands of Cu and Au too high, so any transitions from them begin too low, in a true metal by some tenths of an eV.", "The lowest plasmon is taken as the first energy at which ε₁ rises through zero with an ε₂ under 2, or under 5 if that zero is sharp. The strongest peak of energy loss can lie far higher. Over 8 eV ε₁ often grazes zero, so the plasmon can be many eV wide, and another zero could have counted. Its energy hasn't been tested against measurement."], "structure": {"cell": {"a": 7.453, "c": 3.136}, "sites": [["Cu", "4g", 0.1247, 0.6247, 0], ["Au", "4h", 0.336, 0.836, 0.5], ["Bi", "2a", 0, 0, 0]], "relaxed_in": "r²SCAN", "starting_structure": "a calculated one from the Alexandria database"}, "values": {"unscreened_plasma_energy_of_free_electrons_eV": 6.51, "least_unscreened_plasma_energy_over_polarisations_eV": 6.17, "polarisation_of_plasmon_and_onset": "none, as they are those of the mean ε", "lowest_plasmon_eV": 11.87, "interband_onset_eV": null, "reflectance_percent": {"450 nm": 63, "550 nm": 65, "633 nm": 66, "650 nm": 66}, "permittivity_at_633_nm": {"ε1": -10, "ε2": 24}, "interband_ε2": {"0.5 eV": 56, "0.75 eV": 48, "1 eV": 36, "1.25 eV": 32, "1.5 eV": 36, "2 eV": 23, "3 eV": 13, "5 eV": 6.2}, "plasmonic_quality_−ε1/ε2_at_633_nm": 0.44, "colour_CIELAB": {"L*": 85, "a*": 0, "b*": 2, "C*": 2}, "sunlight_absorbed_by_an_opaque_piece_percent": 30, "daylight_through_a_10_nm_film_percent": 19, "width_of_hyperbolic_range_eV": 0.0, "absorption_of_a_small_sphere_in_water_um2_per_um3": {"400 to 700 nm": 14, "700 to 1350 nm": 3.8}, "mean_interband_ε2_from_800_to_2500_nm": 40}, "ground_state": {"method": "r²SCAN", "program": "dft", "energy_above_hull_meV_per_atom": 126, "magnetic_order": "none"}, "notes_on_the_results": {"notes": ["The free electrons' plasma energy is 6.51 eV (6.7 across c and 6.2 along c). With the transitions between bands, the lowest plasmon lies at 11.87 eV, where the mean ε₁ rises through zero and ε₂, with the free electrons' part, is 1.4.", "The mean ε₂ of the transitions between bands is already over 1 at 0.3 eV, the lowest energy that is looked at, so no onset is given. A clear window, in which it stays under 1 just above the plasmon, is looked for only where the plasmon lies under 5 eV.", "At 633 nm, by axis, ε is −6.7 + 24i across c and −18 + 23i along c. Depending on the polarisation, it reflects 62% across c and 73% along c, a contrast of 10 points by the unrounded values.", "The absorption of a small sphere of it in water has no strong, clear peak between 0.5 and 5 eV, but rises to 86 μm² per μm³ by 5 eV. The sphere's plasmon needs ε₁ near −3.5 and a small ε₂."]}, "run_times": {"this_property": ["r²SCAN single point with independent-particle optics (10 atoms, 350 k-points, 175-point k-mesh for the optics, 145 bands, k·p interpolation between the k-points): 2.2 min on 4 vCPUs (Intel Xeon)."]}}